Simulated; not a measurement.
{"film": "Ru", "face": "Ru(10-15)", "precursor": "Ru(EtCp)2", "co_reactants": ["HCOOH"], "abbreviations": {"EtCpH": "1-ethylcyclopentadiene, C7H10", "EtCp": "ethylcyclopentadienyl, C7H9"}, "about": "A calculated cycle of thermal atomic layer deposition (ALD), in growth on one face of the film itself, so it says nothing of nucleation on another material. Its values are calculated, and use a measurement only where they say so. The precursor and the process may never have been tried, and volatility wasn't calculated. * marks an adsorbed species, (g) a gas and (s) a solid. Formulas show which atoms are joined, and no multiple bonds.", "caveat": "In rev-vdW-DF2's tests of this slab with Cl, CO and an adatom, a finer k-mesh than the energies' moved an energy of adsorption by up to 0.01 eV (0.6%), a wider cell (where the site was the same) by 0.01 eV (0.6%), and more held layers by 0.13 eV (7.0%), where the percentages are of those energies' mean size.", "series": ["Thermal ALD on Ru(10-15) with HCOOH, in which the metal's precursor changes", "Thermal ALD on Ru(10-15) from Ru(EtCp)2, in which the co-reactant changes", "Thermal ALD from Ru(EtCp)2 and HCOOH, in which the film or its face changes"], "conditions": "Ru(EtCp)2 at 10 Pa for 2 s, then HCOOH at 100 Pa for 10 s, each followed by 5 s in vacuum.", "method": {"slab": "The slab was cut from the crystal at rev-vdW-DF2's lattice (a = 2.711, c = 4.276 Å), and is 7.2 Å thick, with its lowest 50% of atoms held. It has narrow (0001) terraces, between steps of both close-packed sorts.", "dft": "Plane-wave PAW DFT in our DFT code. Each adsorbed fragment and each step was calculated alone on a slab about 11 to 14 Å wide. Learned potentials proposed poses and paths, and rev-vdW-DF2 gave the structures and the adsorbates' harmonic vibrations. r²SCAN+rVV10, optB88-vdW and RPBE are single points on those. optB88-vdW is close kin to rev-vdW-DF2, so their agreement shows little. RPBE has no dispersion, and can leave a molecule unbound on those structures, which acts as a false barrier to its landing, so its kinetics means little for bulky precursors.", "network": "The steps were listed by rule: the loss of each ligand, the scissions of small fragments, chosen transfers of H and of ligands, and the ways to volatile products. A step outside that list may be faster. A metal complex or silane that any of our cycles doses is taken only in the pose in which it lands, even where a step makes it on the face. Some have a form that is lower by 0.2 to about 2 eV, so such a step can be far too slow. A larger ligand breaks down only by the one or two routes that a rough search with the learned potential PET-MAD found easiest, and takes H in one order. That choice matters: for one Ru precursor, adding other cycles' carbon fragments cut the growth 7 to 600 times, and the precursor's own deposition thousands of times.", "rates": "Harmonic transition-state theory, on the adsorbates' own modes less a saddle's lowest, with those under 50 cm⁻¹ raised to that, and ideal gases with their full entropy. There's no tunnelling, and equivalent paths count once. Diffusion and a molecule's landing in its adsorbed state are assumed to have no barrier. An atom joins or leaves a solid, with no barrier, as a bare adatom. On a flat face a lone one usually lies well above the solid, so the last ligand may leave more easily at a real step or island. A metal atom can also do so with one of the face's O, as at a kink, and in a further run with one halogen. Either can give etching, which may or may not be real. Where DFT's layers of a compound film's own elements, or of Al or Zn, gather into islands, atoms also pass straight between those and the solids, which can speed etching as well as growth, though a step's values are a lone adatom's. Other atoms first have to leave theirs.", "simulation": "Our own mean-field rate equations, with 15 sites a nm² and nothing fitted to measurements, ran from the clean face for up to 100 cycles. Residues can go on building up for thousands, so even a growth that isn't marked as still changing may later fall, or stop. By-products never return, one with a metal, Si or B but no C or H leaves no faster than its vapour pressure in that functional allows (where it isn't also a reactant, and the calculated solids and 100 Pa of O2 can make it up; RPBE's is often many powers of ten above the others', and can give false etching), and the face keeps its structure. In a cycle, residues stay on top and block the face, and a solid that their chemical potentials favour is only noted. The precursor was also run by itself, on the steps that all its cycles on this face share, and once more with its metal's carbides, nitrides, oxides and phosphides free to grow and one atomic layer of the film within reach. Any carbon of its own can also become graphite, with no barrier, in a third such run, and in no other. In those three its own O, and its N except on a nitride, are crowded as its other fragments are. No other solid has a surface of its own, so the model can miss the growth of an oxide that ends a real window. The cycles ended sooner only where they repeated exactly, or were very slow to integrate. Any others are marked as still changing if their deposit varied by over 5% plus 0.005 atoms a nm² in the last 30, unless they swing. A swing's mean can depend on the time steps. Bare foreign adatoms that are under 1e-20 a site name no solid, unless the face also holds islands of them, or bare carbon chains.", "crowding": "A fragment's binding weakens as in DFT's layers of it, or of one with the same two or more atoms other than H, and steeply beyond the densest, which a small cell can make too sharp for a large ligand. Any other, and NH3, is raised by the layer's spreading pressure times its van der Waals footprint, and if it's volatile by at most its binding. Any attraction in DFT's layers is left out, unless single atoms gather into islands. A gas with a calculated vapour pressure counts as volatile above 1e-4 Pa, a sharp switch that can itself start or stop the growth. Only this cycle's own layers lend their curves, so another cycle on this face may crowd the same fragment differently. A molecule that may lie on top of the layer takes almost no room, so one that evaporates slowly can pile up past a layer. A metal complex's saddle is raised as its reactants are, and any other by the mean of its two sides. There are no hydrogen bonds between unlike species, so NH3 and H2O are hindered too much. In 5678 of our rev-vdW-DF2 calculations of a fragment or a saddle in a layer of another, made after this rule was chosen, the mean rise was 0.52 eV, and 0.80 eV by this rule, whose mean error was 0.50 eV (77% of the rises' mean size). 40% of those layers were of O, CO, Cl or F, and 75% on pure metals. A full layer can jam, since a step's products need their whole size in it, which can give a false lack of growth. Growth can be very sensitive to those sizes: making one residue 7% smaller cut one cycle's a hundredfold, and giving fragments that differ only in H their own sizes, in place of one, moved some onsets by over 200 K, in several functionals alike. The model also assumes that H crowds only H, that bare metal atoms crowd only each other, that a co-reactant's own O, N, halogen, Si, B, Al or Zn species crowd only each other (but for O beside a halide or oxide precursor), and that all the rest crowd each other. In DFT's layers those groups do crowd each other. The assumption stands in for a real layer's defects and for reactions on top of it, so the groups' amounts can add up to more than a real face holds. One further run has a single group. Where a layer was calculated in two cells, and its lone fragment binds more strongly in the wider one than in the narrower, that gain is left out, as is any smaller repulsion."}, "checks_against_measurements": ["This model missed our pass mark against published processes (70% of each outcome right, and temperatures within 50 K, better than guessing their median and 75% in order). So did an earlier version, whose cases guided its changes. It ran at its own doses, on flat faces, and is fitted to no case, but wasn't built blind to any. Growth counted, self-limited or not, at any temperature that the paper tried, unless one foreign solid stayed favoured. The figures are rev-vdW-DF2's. Its new cases are too few for a pass. Of 6 processes that grew the metal, it grew it in 3, but all of those are just old cases with one more dose. In 6 that grew an oxide or a nitride, it grew no metal, but nothing else either. For 7 precursors, its temperatures of decomposition were a mean 219 K from the published ones (42% of the absolute temperature; +162 K with its sign), or 120 K (23%; +40 K) if their carbon can become graphite, against 85 K for guessing their median. Many of the published ones are only upper bounds, and one is disputed. On the old cases, which are no test of the changes, it grew the metal in 19 of the 24 that did (RPBE in 4, and rev-vdW-DF2 in 2 if every adsorbate crowds every other), and wrongly in 3 of the 11 that didn't. It was off by 78 K (16%; +58 K) in 18 lowest reported temperatures of growth, against 47 K for guessing, and by 267 K (50%; +255 K) in 8 of decomposition, or 126 K (24%; +37 K) with graphite, against 86 K. Temperatures outside 50 to 650 °C count as those ends, and without graphite 9 of the 15 precursors didn't decompose below 650 °C. Most of the processes that grew the metal burn the ligands of Ru, Rh or Ir, and none confirms the model's growth from a chloride, or of a silicide or an aluminide.", "Against the tabulated enthalpies of 26 whole reactions of 12 precursors (halides, carbonyls and RuO₄), for each molecule of precursor, the mean absolute error was 1.57 eV (47% of the mean size) in rev-vdW-DF2, 1.59 (47%) in r²SCAN+rVV10, 1.94 (57%) in optB88-vdW and 1.76 (52%) in RPBE. Every one was too far uphill in every method, so the methods' spread doesn't show this error. VASP repeated three of them in all but RPBE, and was a further 0.05 to 0.36 eV uphill (2% to 13% of the error). In rev-vdW-DF2, 93 differences between them of over 0.3 eV (5.1 on average) were 15% off, and 95% had the right sign. So rev-vdW-DF2 missed our pass mark (0.5 eV and 15%). For 3 that burn two precursors' ligands, the mean absolute error was 5.53 eV (8.9% of the mean size) in rev-vdW-DF2, 4.46 (7.1%) in r²SCAN+rVV10, 5.67 (9.1%) in optB88-vdW and 4.88 (7.8%) in RPBE. So rev-vdW-DF2 missed our pass mark (the same).", "Against 15 barriers of small molecules on Ru, Rh, Ir and NiAl, derived from measurements (three are those of functionals that match molecular beams, one of them RPBE), the mean absolute error was 0.41 eV (46% of the mean size) in rev-vdW-DF2, 0.50 (55%) in r²SCAN+rVV10, 0.35 (39%) in optB88-vdW and 0.16 (18%) in RPBE. On average rev-vdW-DF2 put the 7 from the gas 0.56 eV (77%) too low, the 5 splittings on the surface 0.29 eV (31%) too low and the 3 recombinations 0.28 eV (22%) too high. In rev-vdW-DF2, 29 differences between them of over 0.2 eV (0.87 on average) were 58% off, and 86% had the right sign. So rev-vdW-DF2 missed our pass mark (0.2 eV and 25%, with differences under 50% off and 85% right in sign). RPBE met it. Trends between faces are barely tested. No measured case had a halogen, a precursor or a large ligand, or was on Mo or a silicide.", "Against 9 binding energies of H, O and small molecules on Ru, Rh and Ir, derived from measurements, the mean absolute error was 0.33 eV (29% of the mean size) in rev-vdW-DF2, 0.49 (43%) in r²SCAN+rVV10, 0.33 (29%) in optB88-vdW and 0.29 (25%) in RPBE. In rev-vdW-DF2, all of them were too strong. RPBE's error is mostly that of NH₃ and two alkanes, which it binds too weakly or not at all. In rev-vdW-DF2, 7 differences between them of over 0.2 eV (0.61 on average) were 25% off, and 100% had the right sign. So rev-vdW-DF2 missed our pass mark (0.2 eV and 25%, with differences under 50% off and 85% right in sign). Trends between faces are barely tested. No measured case had a halogen, a precursor or a large ligand, or was on Mo or a compound."], "this_network": {"fragments": 60, "steps": {"with a saddle": 89, "with no saddle on their lowest proposed path": 1}, "layers": 12}, "how_steps_are_given": "Each functional's list is the reaction energy and the barrier (electronic, in eV), and log10 of the rate constant per second at 200, 300 and 400 °C. All are for the bare face, and count from reactants that lie apart, so crowding changes them. A rate is the constant times each reactant's coverage, and a landing's is for one site at its dose's pressure. The bonds and the prefactor are rev-vdW-DF2's, and the prefactor goes with the electronic barrier at 300 °C. The lists of fastest steps rank only scissions, chosen transfers and desorption, and not additions or most other reverse steps, which may be faster.", "cycle": {"simulation": "rev-vdW-DF2's at 400 °C", "outcome": "self-limited growth", "its last cycle's balance for each Ru atom, to two figures, without traces but with side reactions, which an endless supply of gas can make huge": "Ru(EtCp)2(g) + 5.9e+06 HCOOH(g) → Ru(s) + 5.8e+06 CO2(g) + 150000 CO(g) + 5.8e+06 H2(g) + 150000 H2O(g)", "route": "One closed route along that cycle's net flows, for one unit of Ru. Others run beside it, so its net reaction needn't be the balance.", "net": {"reaction": "Ru(EtCp)2(g) + 14 HCOOH(g) → Ru(s) + 28 CO(g) + 23 H2(g)", "electronic energy, and free energy at 200, 300 and 400 °C with each gas at 1 bar, in eV": {"rev-vdW-DF2": [35.38, 5.43, 0.44, -4.58], "r²SCAN+rVV10": [38.58, 8.63, 3.64, -1.38], "optB88-vdW": [32.89, 2.95, -2.04, -7.06], "RPBE": [30.22, 0.27, -4.72, -9.74]}, "agreement": "The functionals disagree on the sign at 300 °C, where they differ by up to 8.36 eV, or 308% of its mean size.", "by_other_methods": {"about": "Enthalpy at 298 K, partly from measurement. The gases and the solid's free atoms are in each method, in Gaussians, with rev-vdW-DF2's vibrations. The atoms condense by their elements' measured enthalpies of sublimation (CRC Handbook, 2000), and a compound forms from its elements in rev-vdW-DF2. It has no spin–orbit coupling, whose lowering of a heavy atom would put deposition further downhill. No rate or simulation uses it. Against the tabulated enthalpies of 12 reductions of gaseous halides and oxides by H₂, the mean absolute error was 0.46 eV (20% of the mean size) in ωB97M-V, 0.55 (23%) in ωB97M(2) and 0.35 (15%) in CCSD(T). So ωB97M-V missed our pass mark (0.5 eV and 15%). On the 26 reactions by which the slabs' methods were checked, the mean absolute error was 0.72 eV (21% of the mean size) in ωB97M-V, 0.85 (25%) in ωB97M(2) and 0.32 (9.4%) in CCSD(T). On the 3 that burn ligands, the mean absolute error was 1.68 eV (2.7% of the mean size) in ωB97M-V, 1.68 (2.7%) in ωB97M(2) and 0.32 (2.1%) in CCSD(T) (on the 1 that gave a value). No scored case had Rh or Ir.", "enthalpy_at_25_°C_eV": {"CCSD(T)": 21.12, "ωB97M-V": 22.96, "ωB97M(2)": 22.64}}}, "doses": [{"dose": "Ru(EtCp)2", "sum": "Ru(EtCp)2(g) → Ru(s) + 2 CCHCHCC* + 7 H2(g) + 2 C2*", "steps": [{"step": "Ru(EtCp)2(g) → Ru(EtCp)2*", "rev-vdW-DF2": [-3.07, 0.0, 3.7, 3.6, 3.6], "r²SCAN+rVV10": [-3.64, 0.0, 3.7, 3.6, 3.6], "optB88-vdW": [-2.86, 0.0, 3.7, 3.6, 3.6], "RPBE": [0.29, 0.29, -2.3, -2.0, -1.7]}, {"step": "Ru(EtCp)2* → Ru(EtCp)* + (EtCp)*", "rev-vdW-DF2": [-2.4, 0.05, 11.9, 12.0, 12.1], "r²SCAN+rVV10": [-2.47, 0.08, 11.6, 11.8, 11.9], "optB88-vdW": [-2.44, 0.0, 12.5, 12.5, 12.5], "RPBE": [-2.67, 0.0, 12.5, 12.5, 12.5], "bonds_at_the_saddle": "Ru–C 2.56 Å", "log10_prefactor": 12.5}, {"step": "Ru(EtCp)* → Ru(cyclo[C(CH2CH3)CCHCHCH])* + H*", "rev-vdW-DF2": [0.14, 1.07, 3.3, 5.1, 6.4], "r²SCAN+rVV10": [0.1, 1.12, 2.7, 4.6, 6.0], "optB88-vdW": [0.19, 1.11, 2.8, 4.7, 6.0], "RPBE": [0.36, 0.91, 4.9, 6.5, 7.5], "bonds_at_the_saddle": "C–H 1.54 Å", "log10_prefactor": 14.5}, {"step": "Ru(cyclo[C(CH2CH3)CCHCHCH])* → Ru* + cyclo[C(CH2CH3)CCHCHCH]*", "note": "Its lowest proposed path only rose, with no saddle, so the barrier is a lower bound for that path.", "rev-vdW-DF2": [0.02, 0.75, 5.2, 6.6, 7.6], "r²SCAN+rVV10": [-0.03, 0.88, 3.9, 5.5, 6.6], "optB88-vdW": [0.11, 0.69, 5.8, 7.1, 8.0], "RPBE": [0.3, 0.53, 7.5, 8.5, 9.2], "log10_prefactor": 13.2}, {"step": "(EtCp)* → cyclo[C(CH2CH3)CCHCHCH]* + H*", "rev-vdW-DF2": [-0.24, 0.51, 9.3, 10.0, 10.4], "r²SCAN+rVV10": [-0.42, 0.42, 10.2, 10.7, 11.1], "optB88-vdW": [-0.11, 0.64, 7.9, 8.8, 9.5], "RPBE": [0.28, 0.92, 4.9, 6.3, 7.4], "bonds_at_the_saddle": "C–H 1.52 Å", "log10_prefactor": 14.4}, {"step": "cyclo[C(CH2CH3)CCHCHCH]* → cyclo[C(CHCH3)CCHCHCH]* + H*", "times": "2", "rev-vdW-DF2": [-0.33, 0.44, 9.3, 9.9, 10.4], "r²SCAN+rVV10": [-0.35, 0.49, 8.8, 9.5, 10.0], "optB88-vdW": [-0.29, 0.51, 8.5, 9.2, 9.8], "RPBE": [-0.22, 0.52, 8.4, 9.2, 9.8], "bonds_at_the_saddle": "C–H 1.55 Å", "log10_prefactor": 13.8}, {"step": "cyclo[C(CHCH3)CCHCHCH]* → cyclo[C(CHCH2)CCHCHCH]* + H*", "times": "2", "rev-vdW-DF2": [-0.62, 0.35, 9.3, 9.9, 10.3], "r²SCAN+rVV10": [-0.75, 0.33, 9.5, 10.1, 10.4], "optB88-vdW": [-0.54, 0.41, 8.7, 9.4, 9.9], "RPBE": [-0.53, 0.4, 8.8, 9.5, 9.9], "bonds_at_the_saddle": "C–H 1.18 Å", "log10_prefactor": 13.0}, {"step": "cyclo[C(CHCH2)CCHCHCH]* → cyclo[C(CHCH2)CCCHCH]* + H*", "times": "2", "rev-vdW-DF2": [0.04, 0.75, 6.5, 7.7, 8.6], "r²SCAN+rVV10": [0.08, 0.85, 5.5, 6.9, 7.8], "optB88-vdW": [-0.01, 0.73, 6.7, 7.9, 8.7], "RPBE": [-0.18, 0.58, 8.4, 9.2, 9.9], "bonds_at_the_saddle": "C–H 1.58 Å", "log10_prefactor": 14.3}, {"step": "cyclo[C(CHCH2)CCCHCH]* → cyclo[C(CHCH)CCCHCH]* + H*", "times": "2", "rev-vdW-DF2": [-0.21, 0.55, 8.3, 9.0, 9.6], "r²SCAN+rVV10": [-0.33, 0.56, 8.2, 9.0, 9.5], "optB88-vdW": [-0.04, 0.69, 6.8, 7.8, 8.5], "RPBE": [0.18, 1.0, 3.5, 5.1, 6.2], "bonds_at_the_saddle": "C–H 1.61 Å", "log10_prefactor": 13.9}, {"step": "cyclo[C(CHCH)CCCHCH]* → cyclo[C(CHC)CCCHCH]* + H*", "times": "2", "rev-vdW-DF2": [-0.24, 0.52, 8.7, 9.5, 10.1], "r²SCAN+rVV10": [-0.21, 0.54, 8.5, 9.4, 10.0], "optB88-vdW": [-0.22, 0.57, 8.2, 9.1, 9.7], "RPBE": [-0.32, 0.53, 8.6, 9.4, 10.0], "bonds_at_the_saddle": "C–H 1.69 Å", "log10_prefactor": 14.1}, {"step": "cyclo[C(CHC)CCCHCH]* → cyclo[CCCCHCH]* + CHC*", "times": "2", "rev-vdW-DF2": [0.1, 1.14, 1.8, 3.8, 5.2], "r²SCAN+rVV10": [0.02, 1.21, 1.1, 3.2, 4.7], "optB88-vdW": [0.14, 1.17, 1.5, 3.6, 5.0], "RPBE": [0.03, 1.13, 1.9, 3.9, 5.3], "bonds_at_the_saddle": "C–C 2.04 Å", "log10_prefactor": 13.8}, {"step": "cyclo[CCCCHCH]* → CCHCHCC*", "times": "2", "rev-vdW-DF2": [-1.17, 0.18, 11.5, 11.8, 12.0], "r²SCAN+rVV10": [-1.26, 0.2, 11.3, 11.7, 11.9], "optB88-vdW": [-1.15, 0.18, 11.6, 11.9, 12.1], "RPBE": [-1.08, 0.19, 11.5, 11.8, 12.0], "bonds_at_the_saddle": "C–C 1.91 Å", "log10_prefactor": 13.4}, {"step": "CHC* → C2* + H*", "times": "2", "rev-vdW-DF2": [-0.01, 0.74, 6.6, 7.8, 8.7], "r²SCAN+rVV10": [-0.11, 0.7, 7.0, 8.1, 8.9], "optB88-vdW": [0.04, 0.81, 5.8, 7.1, 8.1], "RPBE": [0.05, 0.81, 5.8, 7.1, 8.1], "bonds_at_the_saddle": "C–H 1.53 Å", "log10_prefactor": 14.3}, {"step": "2 H* → H2*, with no saddle by assumption", "times": "7", "note": "Many starts of H2* fell apart as they relaxed on the learned potential PET-MAD, so the simulation lets it split and rejoin with no saddle, beside any path that has one. DFT didn't test that.", "reaction_energy_eV": {"rev-vdW-DF2": 0.68, "r²SCAN+rVV10": 0.75, "optB88-vdW": 0.67, "RPBE": 0.64}}, {"step": "H2* → H2(g)", "times": "7", "rev-vdW-DF2": [0.61, 0.61, 7.9, 9.0, 9.7], "r²SCAN+rVV10": [0.76, 0.76, 6.3, 7.6, 8.5], "optB88-vdW": [0.55, 0.55, 8.5, 9.5, 10.1], "RPBE": [0.41, 0.41, 10.0, 10.7, 11.1], "log10_prefactor": 14.3}, {"step": "Ru* → Ru(s)", "reaction_energy_eV": {"rev-vdW-DF2": -0.42, "r²SCAN+rVV10": -0.42, "optB88-vdW": -0.39, "RPBE": -0.36}}]}, {"dose": "HCOOH", "sum": "2 CCHCHCC* + 14 HCOOH(g) + 2 C2* → 28 CO(g) + 16 H2(g)", "steps": [{"step": "CCHCHCC* → CHCHC* + C2*", "times": "2", "rev-vdW-DF2": [-0.22, 0.94, 3.6, 5.3, 6.6], "r²SCAN+rVV10": [-0.36, 0.95, 3.5, 5.2, 6.5], "optB88-vdW": [-0.21, 0.94, 3.6, 5.3, 6.5], "RPBE": [-0.25, 0.97, 3.4, 5.1, 6.4], "bonds_at_the_saddle": "C–C 2.01 Å", "log10_prefactor": 13.6}, {"step": "HCOOH(g) → HCOOH*", "times": "14", "rev-vdW-DF2": [-1.31, 0.0, 5.1, 5.0, 5.0], "r²SCAN+rVV10": [-1.6, 0.0, 5.1, 5.0, 5.0], "optB88-vdW": [-1.29, 0.0, 5.1, 5.0, 5.0], "RPBE": [-0.52, 0.0, 5.1, 5.0, 4.7]}, {"step": "CHCHC* → CHC* + CH*", "times": "2", "rev-vdW-DF2": [-0.38, 1.29, 0.1, 2.4, 4.0], "r²SCAN+rVV10": [-0.46, 1.35, -0.6, 1.8, 3.5], "optB88-vdW": [-0.26, 1.34, -0.5, 1.9, 3.6], "RPBE": [-0.27, 1.31, -0.1, 2.2, 3.8], "bonds_at_the_saddle": "C–C 1.75 Å", "log10_prefactor": 13.7}, {"step": "HCOOH* → COOH* + H*", "times": "14", "rev-vdW-DF2": [-0.53, 0.19, 11.6, 11.9, 12.1], "r²SCAN+rVV10": [-0.54, 0.24, 11.1, 11.5, 11.7], "optB88-vdW": [-0.53, 0.19, 11.6, 11.9, 12.1], "RPBE": [-0.65, 0.16, 12.0, 12.2, 12.4], "bonds_at_the_saddle": "C–H 1.14 Å", "log10_prefactor": 13.6}, {"step": "COOH* → CO* + OH*", "times": "14", "rev-vdW-DF2": [-1.21, 0.39, 9.8, 10.5, 10.9], "r²SCAN+rVV10": [-1.35, 0.42, 9.5, 10.2, 10.7], "optB88-vdW": [-1.16, 0.35, 10.2, 10.8, 11.2], "RPBE": [-0.84, 0.37, 10.0, 10.6, 11.1], "bonds_at_the_saddle": "C–O 1.62 Å", "log10_prefactor": 13.9}, {"step": "CHC* → C2* + H*", "times": "2", "values": "as above"}, {"step": "CH* → C* + H*", "times": "2", "rev-vdW-DF2": [-0.01, 0.87, 5.1, 6.5, 7.5], "r²SCAN+rVV10": [-0.07, 0.88, 5.0, 6.5, 7.5], "optB88-vdW": [0.03, 0.93, 4.4, 6.0, 7.1], "RPBE": [0.01, 0.92, 4.6, 6.1, 7.2], "bonds_at_the_saddle": "C–H 1.57 Å", "log10_prefactor": 14.2}, {"step": "OH* → H* + O*", "times": "14", "rev-vdW-DF2": [-0.39, 0.87, 5.5, 6.8, 7.7], "r²SCAN+rVV10": [-0.43, 0.95, 4.7, 6.1, 7.1], "optB88-vdW": [-0.38, 0.94, 4.7, 6.1, 7.2], "RPBE": [-0.34, 1.01, 4.0, 5.6, 6.7], "bonds_at_the_saddle": "O–H 1.42 Å", "log10_prefactor": 14.4}, {"step": "C2* + O* → CCO*", "times": "6", "rev-vdW-DF2": [0.94, 2.08, -9.1, -5.3, -2.5], "r²SCAN+rVV10": [1.05, 2.27, -11.1, -6.9, -3.9], "optB88-vdW": [0.93, 2.06, -9.0, -5.1, -2.4], "RPBE": [0.85, 2.01, -8.4, -4.7, -2.0], "bonds_at_the_saddle": "C–O 1.93 Å", "log10_prefactor": 13.0}, {"step": "CCO* → CO* + C*", "times": "6", "rev-vdW-DF2": [-0.47, 0.57, 8.2, 9.2, 9.9], "r²SCAN+rVV10": [-0.55, 0.64, 7.4, 8.6, 9.4], "optB88-vdW": [-0.4, 0.54, 8.5, 9.5, 10.2], "RPBE": [-0.33, 0.44, 9.6, 10.4, 10.9], "bonds_at_the_saddle": "C–C 1.89 Å", "log10_prefactor": 14.2}, {"step": "C* + O* → CO*", "times": "8", "rev-vdW-DF2": [0.33, 1.22, -0.2, 2.0, 3.6], "r²SCAN+rVV10": [0.4, 1.34, -1.5, 1.0, 2.7], "optB88-vdW": [0.28, 1.19, 0.2, 2.4, 3.9], "RPBE": [0.35, 1.28, -0.9, 1.5, 3.2], "bonds_at_the_saddle": "C–O 1.93 Å", "log10_prefactor": 12.8}, {"step": "CO* → CO(g)", "times": "28", "rev-vdW-DF2": [2.17, 2.17, -6.0, -2.1, 0.7], "r²SCAN+rVV10": [2.4, 2.4, -8.5, -4.1, -1.1], "optB88-vdW": [2.03, 2.03, -4.6, -0.9, 1.7], "RPBE": [1.42, 1.42, 2.0, 4.5, 6.3], "log10_prefactor": 17.0}, {"step": "2 H* → H2*, with no saddle by assumption", "times": "16", "values": "as above"}, {"step": "H2* → H2(g)", "times": "16", "values": "as above"}]}]}, "competing_reactions": {"fastest_steps_of_each_reactant_and_ligand": {"Ru(EtCp)2*": [{"step": "Ru(EtCp)2* → Ru(EtCp)* + (EtCp)*", "values": "as above"}, {"step": "Ru(EtCp)2* → Ru(cyclo[C(CH2CH3)CCHCHCH])(EtCp)* + H*", "rev-vdW-DF2": [-2.31, 0.56, 6.9, 7.9, 8.6], "r²SCAN+rVV10": [-2.35, 0.62, 6.3, 7.4, 8.2], "optB88-vdW": [-2.32, 0.45, 8.1, 8.9, 9.4], "RPBE": [-2.36, 0.01, 12.7, 12.7, 12.7], "bonds_at_the_saddle": "C–H 1.42 Å", "log10_prefactor": 12.8}, {"step": "Ru(EtCp)2* + H* → Ru(EtCp)* + EtCpH*", "note": "Its top is the highest of several saddles.", "rev-vdW-DF2": [-2.0, 1.12, -0.7, 1.5, 3.1], "r²SCAN+rVV10": [-2.05, 1.33, -3.0, -0.4, 1.5], "optB88-vdW": [-2.13, 1.05, 0.1, 2.1, 3.6], "RPBE": [-2.37, 0.99, 0.7, 2.7, 4.1], "bonds_at_the_saddle": "Ru–C 2.19 Å, C–H 1.40 Å", "log10_prefactor": 11.4}, {"step": "Ru(EtCp)2* → Ru(EtCp)2(g)", "rev-vdW-DF2": [3.07, 3.07, -16.8, -10.9, -6.7], "r²SCAN+rVV10": [3.64, 3.64, -22.9, -15.9, -11.0], "optB88-vdW": [2.86, 2.86, -14.6, -9.0, -5.1], "RPBE": [-0.29, 0.0, 13.0, 13.1, 13.1], "log10_prefactor": 16.1}], "HCOOH*": [{"step": "HCOOH* → COOH* + H*", "values": "as above"}, {"step": "HCOOH* → HCOO* + H*", "rev-vdW-DF2": [-1.26, 0.47, 10.9, 11.5, 11.9], "r²SCAN+rVV10": [-1.32, 0.6, 9.5, 10.3, 10.9], "optB88-vdW": [-1.31, 0.44, 11.3, 11.8, 12.2], "RPBE": [-1.34, 0.38, 11.8, 12.3, 12.6], "bonds_at_the_saddle": "O–H 1.39 Å", "log10_prefactor": 15.6}, {"step": "HCOOH* → HCO* + OH*", "rev-vdW-DF2": [-1.05, 0.44, 9.0, 9.8, 10.3], "r²SCAN+rVV10": [-1.16, 0.48, 8.6, 9.4, 10.0], "optB88-vdW": [-0.97, 0.39, 9.5, 10.2, 10.7], "RPBE": [-0.74, 0.43, 9.1, 9.9, 10.4], "bonds_at_the_saddle": "C–O 1.95 Å", "log10_prefactor": 13.6}, {"step": "HCOOH* → HCOOH(g)", "rev-vdW-DF2": [1.31, 1.31, 3.7, 6.0, 7.6], "r²SCAN+rVV10": [1.6, 1.6, 0.6, 3.4, 5.4], "optB88-vdW": [1.29, 1.29, 3.9, 6.2, 7.7], "RPBE": [0.52, 0.52, 12.0, 12.9, 13.1], "log10_prefactor": 17.5}], "(EtCp)*": [{"step": "(EtCp)* → cyclo[C(CH2CH3)CCHCHCH]* + H*", "values": "as above"}]}, "the_precursor_alone": {"about": "One dose and purge of the precursor on the clean face at 400 °C, in rev-vdW-DF2's simulation.", "gases_given_off_less_taken_up_per_nm2": {"H2(g)": 9.8, "Ru(EtCp)2(g)": -1.4}, "left_on_each_nm2": {"C2*": 3.8, "CCHCHCC*": 2.2, "CHCHC*": 0.061}, "one_of_its_routes": "Ru(EtCp)2(g) → Ru(s) + 2 CCHCHCC* + 7 H2(g) + 2 C2*", "steps": [{"step": "Ru(EtCp)2(g) → Ru(EtCp)2*", "values": "as above"}, {"step": "Ru(EtCp)2* → Ru(EtCp)* + (EtCp)*", "values": "as above"}, {"step": "Ru(EtCp)* → Ru(cyclo[C(CH2CH3)CCHCHCH])* + H*", "values": "as above"}, {"step": "Ru(cyclo[C(CH2CH3)CCHCHCH])* → Ru* + cyclo[C(CH2CH3)CCHCHCH]*", "values": "as above"}, {"step": "(EtCp)* → cyclo[C(CH2CH3)CCHCHCH]* + H*", "values": "as above"}, {"step": "cyclo[C(CH2CH3)CCHCHCH]* → cyclo[C(CHCH3)CCHCHCH]* + H*", "times": "2", "values": "as above"}, {"step": "cyclo[C(CHCH3)CCHCHCH]* → cyclo[C(CHCH2)CCHCHCH]* + H*", "times": "2", "values": "as above"}, {"step": "cyclo[C(CHCH2)CCHCHCH]* → cyclo[C(CHCH2)CCCHCH]* + H*", "times": "2", "values": "as above"}, {"step": "cyclo[C(CHCH2)CCCHCH]* → cyclo[C(CHCH)CCCHCH]* + H*", "times": "2", "values": "as above"}, {"step": "cyclo[C(CHCH)CCCHCH]* → cyclo[C(CHC)CCCHCH]* + H*", "times": "2", "values": "as above"}, {"step": "cyclo[C(CHC)CCCHCH]* → cyclo[CCCCHCH]* + CHC*", "times": "2", "values": "as above"}, {"step": "cyclo[CCCCHCH]* → CCHCHCC*", "times": "2", "values": "as above"}, {"step": "CHC* → C2* + H*", "times": "2", "values": "as above"}, {"step": "2 H* → H2*, with no saddle by assumption", "times": "7", "values": "as above"}, {"step": "H2* → H2(g)", "times": "7", "values": "as above"}, {"step": "Ru* → Ru(s)", "values": "as above"}]}, "by_thermodynamics": {"about": "Each reactant's most favourable overall reaction by itself or with the film, whatever its rate, among the calculated solids and this network's gases, by rev-vdW-DF2's free energy at 300 °C.", "Ru(EtCp)2": {"reaction": "Ru(EtCp)2(g) → Ru(s) + 19/2 C(s) + 9/2 CH4(g)", "electronic energy, and free energy at 200, 300 and 400 °C with each gas at 1 bar, in eV": {"rev-vdW-DF2": [-4.77, -7.06, -7.48, -7.89], "r²SCAN+rVV10": [-4.83, -7.13, -7.55, -7.95], "optB88-vdW": [-4.96, -7.26, -7.68, -8.08], "RPBE": [-3.83, -6.12, -6.54, -6.95]}, "agreement": "The functionals agree on the sign at 300 °C, where they differ by up to 1.14 eV, or 16% of its mean size."}, "HCOOH": {"reaction": "HCOOH(g) → 3/4 CO2(g) + 1/4 CH4(g) + 1/2 H2O(g)", "electronic energy, and free energy at 200, 300 and 400 °C with each gas at 1 bar, in eV": {"rev-vdW-DF2": [-0.48, -0.78, -0.84, -0.9], "r²SCAN+rVV10": [-0.51, -0.81, -0.87, -0.93], "optB88-vdW": [-0.5, -0.8, -0.86, -0.92], "RPBE": [-0.62, -0.92, -0.98, -1.04]}, "agreement": "The functionals agree on the sign at 300 °C, where they differ by up to 0.14 eV, or 16% of its mean size."}}, "decomposition_in_the_gas": {"method": "Single points in Gaussian bases in our DFT code, on PBE0-D3(BJ) structures, for the single steps that a search with the learned potential OrbMol-v2 found likeliest. Saddles have transition-state theory's rates, and bonds that break without one a ceiling, from rejoining at every collision. The rates are for 10 Pa of the vapour in 100 Pa of N2, and are forward ones alone, so less is lost where the products rejoin. Surfaces, chains and routes of several steps aren't counted, and can be far faster. Against 5 measured rates of silanes' and aluminium alkyls' eliminations at high pressure, the rates were off by a mean factor of 18.1 in ωB97M-V, 19.8 in PBE0-D3(BJ) and 86.0 in r²SCAN-D4. As free-energy barriers, in ωB97M-V, 8 differences between them of over 0.2 eV (0.68 on average) were 29% off, and 100% had the right sign. So ωB97M-V missed our pass mark (tenfold, with differences under 50% off and 85% right in sign). No transition metal's rate was checked, nor the slowing at low pressure. These rates aren't in the simulation.", "Ru(EtCp)2": {"fastest_at_400_°C": "Ru(EtCp)2 → Ru(cyclo[C(CH2)CHCHCHCH])(EtCp) + CH3", "log10 of a ceiling on the calculated channels' forward rate per second at 200, 300 and 400 °C": {"ωB97M-V": [-18.3, -11.7, -7.0], "PBE0-D3(BJ)": [-16.8, -10.4, -5.9], "r²SCAN-D4": [-13.3, -7.5, -3.5], "ωB97M(2)": [-18.6, -11.9, -7.2], "CCSD(T)": [-17.8, -11.2, -6.6]}}, "HCOOH": {"fastest_at_400_°C": "HCOOH → H2O + CO", "log10 of the calculated channels' forward rate per second at 200, 300 and 400 °C": {"ωB97M-V": [-18.4, -13.1, -9.4], "PBE0-D3(BJ)": [-18.0, -12.8, -9.1], "r²SCAN-D4": [-16.7, -11.7, -8.2], "ωB97M(2)": [-18.3, -13.0, -9.3], "CCSD(T)": [-18.4, -13.1, -9.3]}}}}, "simulated_growth": {"about": "Simulated every 25 °C. Growth is the metal's atoms a nm² in the last cycle, and counts from 0.15. It's unlimited, as in chemical vapour deposition, if it's over 30 or if a dose of the precursor by itself still deposits over a quarter as much after 200 to 1,900 s of it, on the shared steps, which lack any traps or routes that this cycle's add. That deposit may then still be changing, by tenfold or more. What one reactant deposits otherwise is named at about that share, and etching is a net loss of the metal. Such rates assume an endless supply of gas. Self-limited growth needn't be saturated, since the cycle may clear the residues that stop a reactant by itself. A window is where growth is self-limited, the metal's share of the deposit is within 9 at.% of the film's, the precursor doesn't go on depositing with its residues, and no foreign solid is named. One is named only if it's favoured at the end of every dose (in unlimited growth, of the precursor's), among the elements and the incomplete set of compounds, nearly all binary, that were calculated. The face also has to hold over one atom a nm² of each of its foreign elements, even if only in whole ligands, so a solid may be favoured within a window too. Of several, the one that gains most for each of its atoms is named, though another may be more stable. Where the cycles swing, and no solid passes that test in all of them, one that passes it in over half of them is named. All four functionals put every checked deposition from a halide, a carbonyl or RuO4 too far uphill, by about half of its enthalpy's mean size, so a lack of growth, or etching, may be false even where they agree.", "doubt": "In the model all sites are alike, and each fragment and top has the best place that was found, so on this face every site can act as the step's edge, and the terraces have no paths of their own. As the precursor lands, a ligand already lets go of much of its hold on the metal, so its binding includes that, and its first barriers aren't those of the whole molecule. Whether a search finds such a form is partly chance, and can make similar precursors' binding differ by over 2 eV. The precursor's carbon has no sink in the model's main runs, so any that stays shuts the face, and limits the growth by assumption. A lack of deposition by the precursor alone, or a window's upper end, is therefore no sign that it's stable. In the other limit, if its carbon can also become graphite with no barrier, which may be too easy, the precursor alone first goes on depositing at 300 °C in rev-vdW-DF2. Only bare C atoms and chains become graphite, so any other fragments can jam the face, and delay that by over 100 K. At 400 °C in r²SCAN+rVV10, where no growth is given, Ru starts to deposit within 200 more cycles, though perhaps not as the pure film. A functional was run so long at one temperature at most, so growth may start late at others too. At 375 °C in rev-vdW-DF2 the cycles don't settle, but swing, and their mean is given. Such swings need the model's uniform layer, and may not be real. Whether rev-vdW-DF2 has a window rests on which adsorbates are assumed to crowd each other.", "rev-vdW-DF2": {"outcomes": {"50 to 100 °C": "no growth of Ru", "125 to 350 °C": "no growth of Ru, with solid C favoured", "375 to 650 °C": "self-limited growth"}, "°C": [100, 150, 200, 250, 300, 350, 400], "Ru in a cycle": [0, 0, 0, 0, 0, 0, 1.3], "Ru from the precursor alone, with no sink for its carbon": [0, 0, 0, 0, 0, 0, 0], "Ru from the precursor alone, if its residues can form solids, and its carbon graphite, with no barrier": [0, 0.015, 0, 0, 0.65, 3.2, 7.6], "where_the_layer_swings_from_cycle_to_cycle_so_that_the_last_ones'_mean_is_given": "375 °C", "C left in broken ligands by its first dose": [20, 21, 21, 21, 20, 20, 19], "at_350_°C_where_the_cycles_give_no_growth": {"left_on_each_nm2": {"C2*": 2.9, "CCHCHCC*": 2.8}}}, "r²SCAN+rVV10": {"outcomes": {"50 to 75 °C": "no growth of Ru, with solid C favoured", "100 to 125 °C": "no growth of Ru", "150 to 400 °C": "no growth of Ru, with solid C favoured", "425 to 650 °C": "self-limited growth"}, "°C": [100, 150, 200, 250, 300, 350, 400], "Ru in a cycle": [0, 0, 0, 0, 0, 0, 0], "Ru from the precursor alone, with no sink for its carbon": [0, 0, 0, 0, 0, 0, 0], "Ru from the precursor alone, if its residues can form solids, and its carbon graphite, with no barrier": [0, 0, 0.021, 0, 0, 0.41, 3.1], "C left in broken ligands by its first dose": [10, 20, 21, 21, 21, 20, 20], "at_400_°C_where_the_cycles_give_no_growth": {"left_on_each_nm2": {"C2*": 3.3, "CCHCHCC*": 2.6, "O*": 1.5}, "Ru in a cycle, as the mean of the last 20 of 200 more": 0.62}}, "optB88-vdW": {"outcomes": {"50 to 100 °C": "no growth of Ru", "125 to 375 °C": "no growth of Ru, with solid C favoured", "400 to 650 °C": "self-limited growth"}, "°C": [100, 150, 200, 250, 300, 350, 400], "Ru in a cycle": [0, 0, 0, 0, 0, 0, 1.7], "Ru from the precursor alone, with no sink for its carbon": [0, 0, 0, 0, 0, 0, 0], "Ru from the precursor alone, if its residues can form solids, and its carbon graphite, with no barrier": [0, 0, 0, 0, 1.7, 3.0, 5.0], "C left in broken ligands by its first dose": [19, 21, 21, 21, 21, 20, 19], "at_375_°C_where_the_cycles_give_no_growth": {"left_on_each_nm2": {"C2*": 2.9, "CCHCHCC*": 2.8}}}, "RPBE": {"outcomes": {"50 to 325 °C": "no growth of Ru", "350 to 650 °C": "self-limited growth"}, "°C": [100, 150, 200, 250, 300, 350, 400], "Ru in a cycle": [0.0063, 0.011, 0.054, 0.083, 0.12, 0.16, 0.21], "Ru from the precursor alone, with no sink for its carbon": [0.013, 0, 0, 0, 0, 0, 0], "Ru from the precursor alone, if its residues can form solids, and its carbon graphite, with no barrier": [0.013, 0.011, 0.019, 0.03, 0.045, 0.064, 0.088], "C left in broken ligands by its first dose": [0.27, 0.55, 0.74, 0.99, 1.3, 1.5, 1.7], "at_325_°C_where_the_cycles_give_no_growth": {"left_on_each_nm2": {"O*": 11}, "most_limiting_step": "Ru(EtCp)2* → Ru(cyclo[C(CH2CH3)CCHCHCH])(EtCp)* + H*, in the dose and purge of Ru(EtCp)2. Its barrier on the bare face is 0.01 eV. Made ten times faster both ways, it raises the growth a few cycles later from 0.14 to 0.26, the most of 37 tried that pile up no residue. Over the last 20 of 200 more cycles the mean growth is 0.26 with that haste, and 0.14 without."}}, "rev-vdW-DF2, if every adsorbate crowds every other": {"50 to 100 °C": "no growth of Ru", "125 to 500 °C": "no growth of Ru, with solid C favoured", "525 to 650 °C": "no growth of Ru"}}, "one_simulated_cycle": {"about": "Cycle 3 of rev-vdW-DF2's simulation at 400 °C, on each nm². Only the largest amounts are given.", "doses": [{"dose": "Ru(EtCp)2", "gases_given_off_less_taken_up": {"H2(g)": 10, "CO(g)": 1.6, "Ru(EtCp)2(g)": -1.3}, "left_after_its_purge": {"C2*": 5.1, "CCHCHCC*": 1.4, "O*": 0.85, "CHCHC*": 0.15}}, {"dose": "HCOOH", "gases_given_off_less_taken_up": {"HCOOH(g)": -7900000, "H2(g)": 7700000, "CO2(g)": 7700000, "CO(g)": 200000, "H2O(g)": 200000}, "left_after_its_purge": {"O*": 2.5, "C*": 0.49, "C2*": 0.16}}]}, "simulated_window_up_to_400_°C": {"rev-vdW-DF2": "375 to 400 °C", "r²SCAN+rVV10": "none", "optB88-vdW": "400 °C", "RPBE": "350 to 400 °C", "agreement": "The functionals disagree on whether there is one.", "rev-vdW-DF2, if every adsorbate crowds every other": "none", "what the precursor's own deposition leaves of each window if its carbon can also become graphite with no barrier": {"rev-vdW-DF2": "none", "optB88-vdW": "none", "RPBE": "350 to 400 °C"}, "caveat": "Within rev-vdW-DF2's window, a long dose of the precursor by itself favours solid C. It might go on decomposing on that solid, which the model can't show, so a real window may end far lower.", "solids_within_a_cycle": "At 400 °C rev-vdW-DF2 favours solid C after Ru(EtCp)2, by 0.18 eV an atom. The model keeps such atoms on top, for another dose to remove, so a real film may be less pure, or that solid."}}